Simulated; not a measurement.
{"formula": "TlIF", "space_group": "P2_1/c", "property": "relaxed structure and formation energy", "method": {"name": "r²SCAN+rVV10", "program": "our DFT code"}, "notes": ["The values with spin–orbit coupling rest on a further run, with no atom moved. All the others leave it out. In our tests on six compounds, our DFT code and VASP differed by 0.01 eV per atom on average in the coupling's effect on the formation energy.", "The hull is built from a list of measured and predicted phases of these elements, in the same method. Most of those were relaxed by a learned potential and then loosely by DFT, which in a few left the potential's cell as it was.", "Without spin–orbit coupling, which lowers free atoms of Tl, Pb, Bi and Po, the cohesive energy is too high.", "The formation energy is relative to hcp Tl, solid I₂ and F₂ molecules.", "Our list of phases has no other structure of this formula, so none was compared.", "The gap of a halide in r²SCAN+rVV10 is typically 25 to 35% too narrow, by our tests.", "With spin–orbit coupling a gap in r²SCAN+rVV10 is usually too narrow, so it needn't be nearer the real one than the gap without."], "structure": {"cell": {"a": 7.611, "b": 7.119, "c": 7.026, "beta": 118.2}, "sites": [["Tl", "4e", 0.1909, 0.094, 0.412], ["I", "4e", 0.3408, 0.5958, 0.4953], ["F", "4e", 0.0242, 0.7252, 0.9397]], "relaxed_in": "r²SCAN+rVV10", "before_relaxation": {"source": "a calculated one from the Alexandria database", "space_group": "P2_1/c", "cell": {"a": 7.557, "b": 7.408, "c": 7.537, "beta": 111.15}, "sites": [["Tl", "4e", 0.175, 0.1135, 0.3924], ["I", "4e", 0.3396, 0.602, 0.48], ["F", "4e", 0.0293, 0.7095, 0.915]]}}, "values": {"formation_energy_eV_per_atom": -1.229, "energy_above_hull_meV_per_atom": 56, "cohesive_energy_eV_per_atom": 2.79, "band_gap_eV": 2.18, "gap_is_direct": false, "least_direct_gap_eV": 2.22, "density_g_per_cm3": 6.93, "volume_Å3_per_atom": 27.96, "magnetic_order": "none", "formation_energy_with_spin_orbit_eV_per_atom": -1.167, "band_gap_with_spin_orbit_eV": 2.05, "least_direct_gap_with_spin_orbit_eV": 2.09, "dimensions_of_bonding": 3, "is_polar": false, "nearest_neighbours_Å": {"Tl–F": 2.5, "I–F": 2.59}, "neighbours": {"Tl": "3 F (1 at 2.50, 1 at 2.57 and 1 at 2.65 Å) and 3 I (2 at 3.69 and 1 at 3.71 Å) [2 more I at 3.85 to 3.94 Å]", "I": "1 F at 2.59 Å, 1 I at 2.76 Å (F–I–I 174°) and 3 Tl (2 at 3.69 and 1 at 3.71 Å)", "F": "3 Tl (1 at 2.50, 1 at 2.57 and 1 at 2.65 Å) and 1 I at 2.59 Å"}, "shortest_distances_of_other_pairs_Å": {"Tl–Tl": 3.89}, "lowest_mixture_of_other_formulas": [{"formula": "Tl3F5", "space_group": "Pnma", "share_of_atoms": 0.533, "formation_energy_eV_per_atom": -2.031, "structure_is_from": "Alexandria"}, {"formula": "TlI3", "space_group": "Pnma", "share_of_atoms": 0.4, "formation_energy_eV_per_atom": -0.383, "structure_is_from": "the Materials Project"}, {"formula": "TlI", "space_group": "Cmcm", "share_of_atoms": 0.067, "formation_energy_eV_per_atom": -0.724, "structure_is_from": "the Materials Project"}], "energy_above_that_mixture_meV_per_atom": 56}, "notes_on_the_results": {"notes": ["DFT reaches this structure both by itself and after a learned potential has taken the relaxation's first steps. No distortion of lower symmetry was looked for, except any that an order of spins or orbitals brings, so the crystal may be unstable against one.", "Through its 3 I and 3 F, Tl shares faces with 2 Tl, an edge with 1 Tl, and corners with 4 Tl (Tl–F/I–Tl 110 to 148°).", "No moments survive from a start with parallel spins.", "The band gap is indirect, from a point near k = (0.47, 0, −0.11) to Γ. The least direct gap lies at a point near k = (0.43, 0.29, −0.1). Here k is in the reciprocal axes of the conventional cell."], "on_the_method": {"known_error": "On compounds with a large volume per atom in our tests, it missed measured formation enthalpies by 0.06 eV per atom and volumes by 1.7% on average. Its competing phases and elements may have used any of our builds. Put on one zero, their energies agreed within 0.13 meV per atom in nine of ten, but about one magnetic run in fifty ended in another state."}}, "run_times": {"relaxation_and_ground_state": ["The learned potential PET-MAD, first guess at the structure, which DFT may not use (12 atoms): 12 s on 4 vCPUs (Intel Xeon).", "Our DFT code, r²SCAN+rVV10 single point, 3 runs (12 atoms): from 11 s (3×3×3 k-mesh) to 27 s (36 k-points, spin-polarised) on 4 vCPUs (Intel Xeon), summing to 64 s.", "Our DFT code, r²SCAN+rVV10 relaxation, 3 runs (12 atoms): from 7 s (3×3×3 k-mesh, 4 steps) to 20 s (36 k-points, 11 steps) on 16 vCPUs (Intel Xeon), summing to 39 s.", "Our DFT code, r²SCAN+rVV10 relaxation (12 atoms, 16 k-points, 7 steps): 11 s on 4 vCPUs (AMD EPYC).", "Our DFT code, r²SCAN+rVV10 single point with band energies, 2 runs (12 atoms, 36 k-points): 9 s (bands at 46 k-points) and 10 s (bands at 75 k-points) on 16 vCPUs (Intel Xeon).", "Our DFT code, r²SCAN+rVV10 single point with band energies, 2 runs (12 atoms, 36 k-points, bands at 15 k-points): 19 to 28 s each on 4 vCPUs (Intel Xeon).", "Our DFT code, r²SCAN+rVV10+SOC single point with band energies, 2 runs (12 atoms, 3×3×3 k-mesh): 12 s (with a search for the band edges over many further k-points) and 17 s (bands at 15 k-points) on 16 vCPUs.", "Together these used 32 vCPU-minutes."]}}